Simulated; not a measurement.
{"formula": "LaMo(PO4)2", "space_group": "P-3m1", "property": "relaxed structure and formation energy", "method": {"name": "r²SCAN+U (U = 2.7 eV on Mo)", "program": "dft", "known_error": "On oxides and halides with a U in our tests, it missed measured formation enthalpies by 0.03 eV per atom and volumes by 1% on average. Its competing phases and elements may have used one too. Put on one zero, their energies agreed within 0.13 meV per atom in nine of ten, but about one magnetic run in fifty ended in another state."}, "notes": ["A learned potential took the relaxation's first steps, and DFT finished it. No distortion of lower symmetry was looked for, except any that an order of spins or orbitals brings, so the crystal may be unstable against one.", "The hull is built from a list of measured and predicted phases of these elements, in the same method. Most of those were relaxed by a learned potential and then loosely by DFT, which in a few left the potential's cell as it was.", "The energies of the metals with a U, and of O₂, F₂ and Cl₂, each have a shift that is fitted to measured formation enthalpies.", "A label such as O1 counts that element's sites, in the structure's order.", "Our list of phases has no other structure of this formula, so none was compared.", "A non-collinear magnetic order, of which none was calculated, may be lower.", "Its gap is called direct or indirect in the zone of the magnetic cell, which is twice as large as the crystal's primitive cell and folds its bands.", "The gap in r²SCAN+U may be too narrow, but a U on Mo or W can also open a gap in a crystal that is really a metal.", "r²SCAN+U can choose the wrong magnetic order, or give one to a crystal that really has none."], "values": {"formation_energy_eV_per_atom": -2.819, "energy_above_hull_meV_per_atom": 49, "band_gap_eV": 3.7, "gap_is_direct": false, "least_direct_gap_eV": 3.79, "density_g_per_cm3": 4.35, "volume_Å3_per_atom": 13.5, "magnetic_order": "antiferromagnetic", "kind_of_order_is_decided_in_this_method": true, "net_moment_μB_per_formula_unit": 0.0, "dimensions_of_bonding": 3, "is_polar": false, "nearest_neighbours_Å": {"P–O": 1.52, "Mo–O": 2.1, "La–O": 2.57}, "neighbours": {"La": "12 O (6 at 2.57 and 6 at 2.97 Å)", "Mo": "6 O at 2.10 Å [MoO₆ octahedron, angles 77 to 103°]", "P": "4 O (1 at 1.52 and 3 at 1.53 Å)", "O1": "1 P at 1.52 Å and 3 La at 2.97 Å", "O2": "1 P at 1.53 Å, 1 Mo at 2.10 Å (P–O–Mo 155°) and 1 La at 2.57 Å"}, "shortest_distances_of_other_pairs_Å": {"La–Mo": 3.53}, "lowest_mixture_of_other_formulas": [{"formula": "LaPO4", "space_group": "P2_1/c", "share_of_atoms": 0.5, "formation_energy_eV_per_atom": -3.397, "structure_is_from": "the Materials Project"}, {"formula": "MoPO4", "space_group": "Cmcm", "share_of_atoms": 0.5, "formation_energy_eV_per_atom": -2.339, "structure_is_by_analogy": true}], "energy_above_that_mixture_meV_per_atom": 49}, "structure": {"cell": {"a": 5.149, "c": 7.054}, "sites": [["La", "1a", 0, 0, 0], ["Mo", "1b", 0, 0, 0.5], ["P", "2d", "1/3", "2/3", 0.2252], ["O", "2d", "1/3", "2/3", 0.0093], ["O", "6i", 0.1702, 0.8298, 0.2941]], "relaxed_in": "r²SCAN+U (U = 2.7 eV on Mo)", "before_relaxation": {"source": "a calculated one from the Alexandria database", "space_group": "P-3m1", "cell": {"a": 5.207, "c": 7.121}, "sites": [["La", "1a", 0, 0, 0], ["Mo", "1b", 0, 0, 0.5], ["P", "2d", "1/3", "2/3", 0.2235], ["O", "2d", "1/3", "2/3", 0.0081], ["O", "6i", 0.1705, 0.8295, 0.2923]]}}, "notes_on_the_results": {"notes": ["Through its 12 O, La shares faces with 2 Mo, and edges with 6 La and 6 P. Through its 6 O, Mo shares faces with 2 La, and corners with 6 P. Through its 4 O, P shares edges with 3 La, and corners with 3 Mo.", "The formation energy is relative to double hcp La, Mo's fitted energy, black P (measured enthalpies usually start from red P or else from white P, which lies higher) and O₂'s fitted energy.", "Occupations of the d shells' natural orbitals, out of 1 for each spin, with U = 2.7 eV on Mo: Mo, majority 0.98 × 2, 0.97, 0.26 × 2 and minority 0.23 × 2, 0.09, 0.08 × 2."]}, "run_times": {"relaxation_and_ground_state": ["The learned potential PET-MAD, first guess at the structure, which DFT may not use (12 atoms): 9 s on 4 vCPUs (AMD EPYC).", "r²SCAN+U single point, 4 runs (spin-polarised): from 10 s (24 atoms, 36 k-points, light settings) to 18 s (12 atoms, 288 k-points) on 4 vCPUs (AMD EPYC), summing to 50 s.", "r²SCAN+U single point, 3 runs (24 atoms, spin-polarised): from 7 s (36 k-points, light settings) to 15 s (144 k-points) on 16 vCPUs (AMD EPYC), summing to 30 s.", "r²SCAN+U relaxation (12 atoms, 72 k-points, spin-polarised, 7 steps): 24 s on 4 vCPUs (AMD EPYC).", "r²SCAN+U single point (12 atoms, 72 k-points, light settings): 8 s on 4 vCPUs (AMD EPYC).", "r²SCAN+U single point with band energies, 3 runs (24 atoms, 144 k-points, spin-polarised): from 21 s (bands at 45 k-points) to 38 s (bands at 91 k-points) on 16 vCPUs (AMD EPYC), summing to 82 s.", "Together these used 36 vCPU-minutes."]}}